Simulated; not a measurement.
{"formula": "Zr6FeTe2", "space_group": "P-62m", "property": "surface energy and work function", "of": {"face": "(1 0 -1 0)", "termination": "Zr, with Te at 0.50 Å beneath it as cut"}, "method": {"name": "r²SCAN on a slab", "program": "dft", "known_error": "In our r²SCAN tests on four faces of Fe and Ni, work functions were 0.25 to 1.0 eV too low, and Fe's mean surface energy matched measurement; other magnets' are untested."}, "notes": ["Those differ slightly, which adds to the error of any difference between the runs, and can by itself fail a check.", "The slab was started in the crystal's magnetic order, and no other was tried at the face.", "The surface stress is rough: in our test on one face of a metal, it went from 0.8 to 1.9 N/m with the mesh and the thickness.", "The moments are sizes, for each element's outermost atoms, however deep those lie. Each is within a sphere whose radius is about 0.4 of its atom's shortest bond, so a change in that bond at the face changes the value by that alone.", "The cut breaks 21.0 Zr–Te (2.99 to 3.02 Å) and 14.0 Zr–Zr (3.30 Å) bonds per nm², for the two new faces together.", "The slab is bare and stoichiometric. A learned potential (PET-OMat) chose its cut and starting positions, from which r²SCAN relaxed it. A reconstruction may have been missed, and no other thickness was tried.", "The values leave out spin–orbit coupling.", "The remaining notes are on the crystal's structure and ground state.", "r²SCAN can give a metal moments that are too large, or that the real one lacks, and can choose the wrong order."], "caution": "The crystal's structure or ground state is in some doubt; see the notes after the results.", "structure": {"cell": {"a": 7.766, "c": 3.68}, "sites": [["Zr", "3f", 0.4074, 0, 0], ["Zr", "3g", 0.7603, 0, 0.5], ["Fe", "1a", 0, 0, 0], ["Te", "2d", "1/3", "2/3", 0.5]], "relaxed_in": "r²SCAN", "starting_structure": "a measured one from the Crystallography Open Database", "slab": {"atoms": 36, "thickness_A": 26.9, "surface_cell": {"a": 3.68, "b": 7.77, "gamma": 90.0}}}, "values": {"surface_energy_J_per_m2": 1.13, "work_function_eV": 3.5, "tensile_surface_stress_averaged_over_directions_N_per_m": 0.0, "outer_atoms_move_out_from_slab_middle_A": {"Zr": -0.39}, "moment_within_spheres_of_topmost_atoms_μB": {"Fe": 1.51}, "their_moment_within_spheres_in_the_crystal_μB": {"Fe": 1.81}}, "ground_state": {"method": "r²SCAN", "program": "dft", "energy_above_hull_meV_per_atom": 0, "magnetic_order": "ferromagnetic", "kind_of_order_is_decided_in_this_method": false}, "notes_on_the_results": {"notes": ["Another cut of this face gives 1.13 J/m².", "The remaining notes are on the crystal's structure and ground state.", "The magnetic order is undecided, since an order that lay near or below parallel spins in rougher runs has no final run on this structure.", "A distortion to a lower symmetry shifts atoms by up to 0.07 Å, which is averaged out in the structure that is given."]}, "run_times": {"this_property": ["The learned potential PET-OMat, first guess at the structure, which DFT may not use (36 atoms): 9 s on 4 vCPUs (Intel Xeon).", "The learned potential PET-OMat, screening and relaxations of candidate slabs, 3 runs (at most 96 atoms): from 59 s to 2.0 min (both of those: 1 face) on 16 vCPUs (AMD EPYC), summing to 4.7 min.", "r²SCAN relaxation in a fixed cell, 2 runs (36 atoms, 50 k-points, spin-polarised, cell with vacuum): 8.2 min (7 steps) and 8.4 min (6 steps) on 16 vCPUs (AMD EPYC).", "r²SCAN relaxation in a fixed cell, 4 runs (72 atoms, spin-polarised, cell with vacuum): from 8.6 min (20 k-points, 7 steps) to 16 min (10 k-points, 7 steps) on 32 vCPUs (AMD EPYC), summing to 45 min.", "r²SCAN single point, 4 runs (36 atoms, spin-polarised): from 4.3 min (105 k-points, cell with vacuum) to 5.2 min (315 k-points) on 16 vCPUs (AMD EPYC), summing to 19 min.", "r²SCAN single point, 4 runs (72 atoms, spin-polarised, cell with vacuum): from 5.8 min (45 k-points) to 6.8 min (30 k-points) on 32 vCPUs (AMD EPYC), summing to 25 min.", "r²SCAN single point (36 atoms, 390 k-points, spin-polarised): 2.9 h on 32 vCPUs (AMD EPYC).", "Together these used 140 vCPU-hours.", "These runs were for 6 cuts of its faces together."]}}